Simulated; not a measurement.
{"formula": "Na2TlYI6", "space_group": "R3", "property": "orbital make-up of the electronic states", "method": {"name": "r²SCAN+rVV10, with Löwdin's projections of the states", "program": "our DFT code", "known_error": "In our tests on 61 crystals, our DFT code and VASP agreed within 0.05 eV on a centre and 1 point on a share nine times in ten, but another choice of orbitals often changes a share by 10 to 60% of itself, and typically moves a centre by 0.1 eV, or by 0.3 for an early metal's d and 0.7 for a metal's p."}, "notes": ["Our DFT code projects the states on free atoms' orbitals, made orthogonal by Löwdin's method, and our own script averages over energy, so counts and shares are approximate.", "A shell's centre is the mean energy of the middle 80% of its filled states, over all its element's atoms, and its marks are the means around their 10% and 90% points. Its count includes its share of the bonds, so a formally empty shell has one too.", "Energies are from the valence-band top, and states are counted down to −17 eV. A shell may have gaps between its marks, so its centre is a mean and needn't be a level. Weight in a distant band can pull a mark far out, and the centre too.", "The shares of the highest filled and the lowest empty state are means over any states that are degenerate with them. Those within 0.3 eV can differ, since a flatter band nearby can outweigh that state.", "The rest of the states lies in shells that aren't named, such as most elements' outer s, or in no orbital, as between the atoms. Most metals' empty p shells aren't projected on, so their neighbours' counts and shares take in part of that weight.", "The d shell of Y is wide enough to take in part of the neighbours' states, so its weight in the filled states can be too high.", "These states are calculated without spin–orbit coupling, which would split I 5p and Tl 6p.", "The remaining notes are on the crystal's structure and ground state.", "The gap of a halide in r²SCAN+rVV10 is typically 25 to 35% too narrow, by our tests.", "With spin–orbit coupling a gap in r²SCAN+rVV10 is usually too narrow, so it needn't be nearer the real one than the gap without."], "values": {"filled_shells": {"Tl 6s": {"electrons_per_atom": 2.0, "centre_eV": -3.82, "lower_mark_eV": -4.7, "upper_mark_eV": -0.2}, "Tl 6p": {"electrons_per_atom": 1.0, "centre_eV": null, "lower_mark_eV": null, "upper_mark_eV": -0.9}, "Y 4d": {"electrons_per_atom": 1.7, "centre_eV": null, "lower_mark_eV": null, "upper_mark_eV": -1.1}, "I 5p": {"electrons_per_atom": 5.4, "centre_eV": -1.45, "lower_mark_eV": -2.5, "upper_mark_eV": -0.5}}, "shares_within_0.3_eV_of_the_valence_band_top_percent": {"I 5p": 79, "Tl 6s": 17, "Y 4d": 2, "Tl 6p": 1, "the rest": 1}, "shares_within_0.3_eV_of_the_conduction_band_bottom_percent": {"Y 4d": 76, "Tl 6p": 10, "I 5p": 7, "the rest": 7}, "shares_of_the_highest_filled_state_percent": {"I 5p": 82, "Tl 6s": 16, "Y 4d": 1, "the rest": 2}, "shares_of_the_lowest_empty_state_percent": {"Y 4d": 74, "Tl 6p": 16, "I 5p": 3, "the rest": 8}}, "structure": {"cell": {"a": 7.944, "c": 22.006}, "sites": [["Na", "3a", 0, 0, 0], ["Na", "3a", 0, 0, 0.486], ["Tl", "3a", 0, 0, 0.1839], ["Y", "3a", 0, 0, 0.6712], ["I", "9b", 0.002, 0.3211, 0.746], ["I", "9b", 0.0148, 0.6289, 0.2525]], "relaxed_in": "r²SCAN+rVV10", "starting_structure": "a calculated one from the Alexandria database"}, "ground_state": {"method": "r²SCAN+rVV10", "program": "our DFT code", "energy_above_hull_meV_per_atom": 36, "magnetic_order": "none"}, "notes_on_the_results": {"notes": ["Part of Tl 6p lies far down, among the s bands, which pull its lower mark down to −11.6 eV, and can pull its centre too, which comes out at −3.42 eV, so neither is given as a value.", "Part of Y 4d lies far down, among the s bands, which pull its lower mark down to −9.8 eV, and can pull its centre too, which comes out at −2.51 eV, so neither is given as a value."]}, "run_times": {"this_property": ["Our DFT code, r²SCAN+rVV10 single point with density of states (10 atoms, 4×4×4 k-mesh, 9×9×9 k-mesh for the density of states): 26 s on 16 vCPUs (AMD EPYC)."]}}